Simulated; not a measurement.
{"formula": "GeAsTe3", "space_group": "P2_1/m", "property": "surface energy and work function", "of": {"face": "(0 0 1)", "terminations": ["half a plane of Ge, with 2 Te at 1.68 Å beneath it as cut", "half a plane of Ge, with 2 Te at 1.68 Å beneath it as cut"]}, "method": {"name": "r²SCAN+rVV10 on a slab", "program": "dft"}, "notes": ["The cut leaves half of one plane on each side, and a face that ends in a whole plane can have very different values.", "The cut breaks 21.4 Ge–Te (2.79 to 3.07 Å) bonds per nm², for the two new faces together.", "The slab's two sides end in the same planes, but their atoms may lie differently, so its energy and stress are their means, and any pair of numbers has one for each.", "The slab is bare and stoichiometric. A learned potential (PET-OMat) chose its cut and starting positions, from which r²SCAN+rVV10 relaxed it.", "The values leave out spin–orbit coupling."], "caution": "Some of these results are doubtful; see the notes after them.", "values": {"mean_surface_energy_J_per_m2": null, "work_function_eV": null}, "structure": {"cell": {"a": 7.128, "b": 3.934, "c": 10.529, "beta": 103.98}, "sites": [["Ge", "2e", 0.2267, 0.25, 0.0036], ["As", "2e", 0.3803, 0.25, 0.3507], ["Te", "2e", 0.5157, 0.25, 0.8295], ["Te", "2e", 0.7468, 0.25, 0.495], ["Te", "2e", 0.9672, 0.25, 0.1656]], "relaxed_in": "r²SCAN+rVV10", "starting_structure": "a calculated one from the Alexandria database", "slab": {"atoms": 40, "thickness_A": 20.4, "surface_cell": {"a": 7.87, "b": 8.14, "gamma": 61.1}}}, "ground_state": {"method": "r²SCAN+rVV10", "program": "dft", "energy_above_hull_meV_per_atom": 52, "magnetic_order": "none"}, "notes_on_the_results": {"notes": ["More than 3.5 Å below the face, neighbouring atoms move 0.5 Å against each other as the slab relaxes, so it may no longer be a piece of this crystal. So its figures are unreliable, and none is given as a value.", "The remaining notes are on the crystal's structure and ground state.", "Another structure of this formula, one built by analogy with a form of SnGeTe₃, in space group P-31m, whose strongest bonds, judged by their lengths, form layers, lies 37 meV per atom below the crystal."], "on_the_method": {"known_error": "None applies, since it gives no value."}}, "run_times": {"this_property": ["The learned potential PET-OMat, first guess at the structure, which DFT may not use (10 atoms): 12 s on 4 vCPUs (AMD EPYC).", "The learned potential PET-OMat, screening and relaxations of candidate slabs, 3 runs (at most 112 atoms): from 47 s (1 face) to 3.6 min (13 faces) on 16 vCPUs (AMD EPYC), summing to 5.2 min.", "r²SCAN+rVV10 relaxation in a fixed cell (20 atoms, 40 k-points, cell with vacuum, 6 steps): 5 s on one H100 GPU.", "r²SCAN+rVV10 relaxation in a fixed cell, 6 runs (cell with vacuum): from 58 s (20 atoms, 40 k-points, 8 steps) to 3.7 min (40 atoms, 20 k-points, 8 steps) on 16 vCPUs, summing to 12 min.", "r²SCAN+rVV10 single point, 2 runs: 58 s (10 atoms, 700 k-points) and 2.1 min (20 atoms, 70 k-points, cell with vacuum) on 4 vCPUs.", "r²SCAN+rVV10 single point, 11 runs: from 22 s (10 atoms, 840 k-points) to 2.5 min (40 atoms, 49 k-points, cell with vacuum) on 16 vCPUs, summing to 13 min.", "Together these used 8.1 vCPU-hours and 5 s of an H100.", "These runs were for 7 cuts of its faces together."]}}